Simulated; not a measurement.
{"formula": "NaNO3", "space_group": "R-3c", "property": "Seebeck coefficient against doping and temperature", "of": {"carriers": "holes"}, "method": {"name": "Boltzmann equation at a constant relaxation time, on r²SCAN's bands with spin–orbit coupling", "program": "The DFT code and BoltzTraP2 26.3.1", "known_error": "In our only tests with gaps over 1 eV in r²SCAN, on three oxides and TiCoSb, whose gaps reach 2.2 eV, it fell short of all 14 measured coefficients, typically by a third."}, "notes": ["BoltzTraP2 interpolated the bands from 61 k-points that symmetry leaves distinct, and misses further points near the edges by about 1 meV.", "Each mass is that of one parabolic band with as many holes and the same conductivity or Seebeck coefficient.", "While one sign of carrier conducts, the coefficient depends on how the relaxation time changes with energy, and not on its length. The second set of values has scattering in proportion to the density of states, which in doped crystals missed measurements by more, nearly always falling short, and sometimes had the wrong sign.", "Doping only moves the Fermi level in the static crystal's bands, which is crude at 10²¹ per cm³. Phonon drag and polarons are left out, and whether the crystal can be so doped or so heated isn't calculated.", "The remaining notes are on the crystal's structure and ground state.", "The gap in r²SCAN is typically 20 to 30% too narrow, by our tests."], "caution": "Some of these results are doubtful; see the notes after them.", "values": {"net_doping_per_cm3": [1e+18, 1e+19, 1e+20, 1e+21], "seebeck_coefficient_microvolt_per_K": {"300 K": [886, 687, 489, 290], "600 K": [912, 714, 515, 315], "900 K": [918, 720, 521, 321]}, "seebeck_coefficient_with_scattering_by_density_of_states_microvolt_per_K": {"300 K": [910, 712, 514, 318], "600 K": [954, 756, 557, 358], "900 K": [960, 762, 563, 363]}, "seebeck_coefficient_by_axis_microvolt_per_K": {"a": {"300 K": [886, 687, 489, 290], "600 K": [912, 713, 515, 315], "900 K": [918, 719, 521, 321]}, "c": {"300 K": [907, 708, 510, 311], "600 K": [950, 751, 553, 353], "900 K": [961, 762, 564, 364]}}, "conductivity_over_relaxation_time_1e18_per_ohm_m_s": {"300 K": [0.0032, 0.032, 0.32, 3.2], "600 K": [0.0028, 0.028, 0.28, 2.8], "900 K": [0.0025, 0.025, 0.25, 2.5]}, "conductivity_over_relaxation_time_by_axis_1e18_per_ohm_m_s": {"a": {"300 K": [0.0048, 0.048, 0.48, 4.8], "600 K": [0.0042, 0.042, 0.42, 4.1], "900 K": [0.0037, 0.037, 0.37, 3.6]}, "c": {"300 K": [7.1e-05, 0.00071, 0.0071, 0.072], "600 K": [7.8e-05, 0.00078, 0.0078, 0.078], "900 K": [8.3e-05, 0.00083, 0.0083, 0.084]}}, "fermi_level_below_the_valence_band_top_eV": {"300 K": [-0.22, -0.16, -0.1, -0.04], "600 K": [-0.47, -0.35, -0.23, -0.11], "900 K": [-0.72, -0.54, -0.37, -0.18]}, "conductivity_mass_in_electron_masses": {"300 K": [8.7, 8.7, 8.7, 8.8], "600 K": [10, 10, 10, 10], "900 K": [11, 11, 11, 11]}, "seebeck_mass_in_electron_masses": {"300 K": [21, 21, 21, 20], "600 K": [13, 13, 13, 12], "900 K": [8.9, 8.9, 8.9, 8.7]}, "highest_power_factor_over_relaxation_time_1e10_W_per_m_K2_s": {"300 K": 27, "600 K": 28, "900 K": 25}, "doping_at_that_power_factor_per_cm3": {"300 K": 1e+21, "600 K": 1e+21, "900 K": 1e+21}, "seebeck_coefficient_at_that_power_factor_microvolt_per_K": {"300 K": 290, "600 K": 315, "900 K": 321}, "gap_of_these_bands_eV": 3.65}, "structure": {"cell": {"a": 5.075, "c": 16.39}, "sites": [["Na", "6b", 0, 0, 0], ["N", "6a", 0, 0, 0.25], ["O", "18e", 0.2466, 0, 0.25]], "relaxed_in": "r²SCAN", "starting_structure": "a measured one from the Crystallography Open Database"}, "ground_state": {"method": "r²SCAN", "program": "dft", "energy_above_hull_meV_per_atom": 0, "magnetic_order": "none"}, "notes_on_the_results": {"notes": ["The holes are so heavy that they may hop rather than move in bands, which the calculation assumes.", "The bands have a gap of 3.65 eV, against a gap of 3.65 eV without spin–orbit coupling.", "Within 0.3 eV of their top, the valence bands have maxima at a point near k = (0.33, 0.32, 0.48) (2 valleys) and at a point near k = (0.33, 0.33, 0) (2 valleys). Here k is in the reciprocal axes of the conventional cell. Valleys with a barrier of under 15 meV between them count as one.", "The values without an axis are for grains of all orientations side by side. It can conduct under 5% as well along c as it does at best, so the coefficient there is of little use.", "The highest power factor is sought among the dopings of 10¹⁷ to 10²¹ per cm³ that give the coefficient the carriers' own sign, and leave the Fermi level within 0.5 eV of the gap. At 300, 600 and 900 K it is still rising at one of those limits."]}, "run_times": {"this_property": ["r²SCAN+SOC single point with band energies, 2 runs (10 atoms, 108 k-points): 8 s (bands at 49 k-points) and 9 s (bands at 52 k-points) on 16 vCPUs (AMD EPYC).", "BoltzTraP2, band interpolation and Boltzmann transport (10 atoms, 6 bands, 61 irreducible k-points): 5 s on 4 vCPUs (Intel Xeon).", "BoltzTraP2, band interpolation and search for valleys (10 atoms, 6 bands, 61 irreducible k-points): 2 s on 4 vCPUs (Intel Xeon).", "Together these used 5.0 vCPU-minutes."]}}